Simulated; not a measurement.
{"formula": "CoAuS2", "space_group": "P2/c", "property": "refractive index and optical absorption", "method": {"name": "r²SCAN by independent particles, moved to HSE06's gap, without excitons, local fields, phonons or spin–orbit coupling", "program": "dft"}, "notes": ["The onsets share the error of HSE06's gap. In our tests on eight compounds of Cr, Fe, Co or Ni without moments, HSE06's gap was always wider than the measured one, by 0.5 to 2.3 eV, about as much as it lay above plain r²SCAN's.", "Coordinates of k are in the reciprocal axes of the conventional cell."], "caution": "Some of these results are doubtful; see the notes after them.", "values": {"refractive_index_at_long_wavelengths": 3.92, "electronic_permittivity": 15.4, "refractive_index_at_589_nm": 4.66, "refractive_index_at_589_nm_by_polarisation": {"at 33° from c": 4.43, "at 41° from a": 4.91, "along b": 4.67}, "birefringence_at_long_wavelengths": 0.807, "birefringence_at_589_nm": 0.476, "abbe_number": null, "onset_of_direct_absorption_at_1_per_μm_eV": 0.78, "onset_above_band_gap_eV": 0.02, "onset_of_direct_absorption_at_10_per_μm_eV": 1.71, "direct_absorption_at_589_nm_per_μm": 30, "efficiency_of_an_ideal_solar_cell_0.5_μm_thick_by_direct_absorption_percent": 24.1}, "structure": {"cell": {"a": 6.783, "b": 3.361, "c": 5.881, "beta": 97.93}, "sites": [["Co", "2e", 0, 0.249, 0.25], ["Au", "2b", 0.5, 0.5, 0], ["S", "4g", 0.1702, 0.2685, 0.9467]], "relaxed_in": "r²SCAN", "starting_structure": "a calculated one from the Alexandria database"}, "ground_state": {"method": "r²SCAN", "program": "dft", "energy_above_hull_meV_per_atom": 68, "magnetic_order": "none"}, "notes_on_the_results": {"notes": ["The shift to HSE06's gap, of 0.61 eV, is probably set by d or f levels. It would then be false for the other transitions, and this spectrum far from the real one.", "Every transition is moved up by 0.61 eV, which makes the least direct gap 0.78 eV, as in HSE06. The band gap in HSE06 is 0.75 eV, and without phonons nothing is absorbed between the two.", "The transition across r²SCAN's least direct gap, at the zone-boundary point k = (0, 0.5, 0), is weak: its Kane energy 2|p|²/m is 0.90 eV, as a mean over polarisations. The first transition at that point whose mean Kane energy is 1 eV or more lies 2.91 eV higher.", "Some polarisation reaches 1 per μm at 0.78 eV, and at 1.38 eV all of them do, a spread of 0.61 eV. The first polarisation lies at 21° from c and the last at 24° from a, 85° apart.", "Up to 8 eV, the mean ε₂, smoothed by 0.1 eV, has peaks of 16 at 2.5 eV and 12 at 5.2 eV.", "Light of 589 nm lies above the direct gap, so the index there is the real part of a complex one, which we haven't tested and which can change fast with the wavelength. The mean index doesn't rise from 656 nm to 486, where it is 4.82 and 4.02, so it has no Abbe number.", "Sunlight (AM1.5G) offers 57.4 mA/cm² above the band gap of 0.75 eV, of which a film 500 nm thick on a mirror, with no reflection at its front, absorbs 55.3. With only the radiative loss of a perfect absorber with that gap, a film's efficiency would be 24.1%. That is as uncertain as the absorption near the edge.", "The shift exceeds the gap that it corrects, so the strength of the absorption near the edge is uncertain. If p, d or f levels of Au form a band edge, spin–orbit coupling mixes them, which can brighten a weak or forbidden transition, though not one that parity forbids, and can shrink the spread between polarisations.", "Spin–orbit coupling, which is left out, narrows the least direct gap by 0.09 eV, and may move the onsets by as much.", "If this gap lies between the filled and the empty d levels of Co, HSE06 may overstate it, since in pyrite it sets such levels over 1 eV farther apart than GW does (Zhang and Jiang, 2021, Front. Chem. 9, 747972). The onsets would then be too high, and the index too low.", "The remaining notes are on the crystal's structure and ground state.", "The crystal lies 68 meV per atom above another structure of this formula, one from OQMD in space group R-3m.", "In r²SCAN, a gap as narrow as this crystal's is often half the real one, or less."], "on_the_method": {"known_error": "In our test on pyrite, in which so large a shift was set by d levels, this method put the edge of absorption over 1 eV too high."}}, "run_times": {"this_property": ["HSE06 single point with band energies, 3 runs (8 atoms, 120 k-points): from 12 s (bands at 3 k-points) to 28 s (bands at 1 k-point) on 16 vCPUs, summing to 63 s.", "HSE06 single point (8 atoms, 120 k-points): 21 s on 16 vCPUs (Intel Xeon).", "r²SCAN single point with independent-particle optics (8 atoms, 252 k-points, 86 bands, k·p interpolation between the k-points): 66 s on 4 vCPUs (Intel Xeon).", "r²SCAN single point with independent-particle optics (8 atoms, 252 k-points, 1 k-point for the optics, 21 empty bands): 39 s on 4 vCPUs (Intel Xeon).", "Together these used 29 vCPU-minutes."]}}